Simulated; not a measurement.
{"formula": "BaSrGaGeN", "space_group": "P2_1/m", "property": "lattice thermal conductivity", "of": {"temperature_K": 300}, "method": {"name": "the phonons' Boltzmann equation with three-phonon, four-phonon and isotope scattering but none by electrons, and wave-like tunnelling between branches, on forces from r²SCAN+rVV10", "program": "The DFT code, phono3py 4.13 and FourPhonon 1.3, with our own scripts for the force constants", "known_error": "In our test of r²SCAN near 300 K on 44 crystals that are bonded in three dimensions, it lay typically 13% above single crystals' measured values and 50% above polycrystals', and one in ten was off by a factor of 2. None of those was a metal or a magnet, or held hydrogen."}, "notes": ["Ba and Sr are ordered here on sites with like surroundings, over which a real sample may mix them at random. The conductivity is the ordered model's. Scattering by disorder is left out, so the disordered alloy's may be several times lower, above all where it mixes unlike masses.", "The conductivity is a mean over directions, for the perfect lattice as it is at 0 K, whether or not that survives to this temperature.", "The force constants were fitted to the forces in 142 randomly displaced supercells, without the long-range forces of Born charges, for which the crystal's gap in r²SCAN+rVV10 is too narrow.", "The strongest bonds set the cubic forces' share, which says little of a loosely held atom.", "The carriers' medians are weighted by the heat that each mode carries, and that of the free path needn't be the product of the other two. These medians follow whichever modes still carry the heat, so more scattering can raise them.", "The carriers' speed along a direction is only its part that way, and the figures that name no direction are of the mean.", "Branches are counted from the lowest at each wavevector.", "The phonons' mesh has 945 wavevectors, and a listed mode's share of the heat is that of all its equivalent wavevectors together. The modes nearest Γ also stand for the longer waves that the mesh misses, so their shares, and those of the lowest frequencies, depend on the mesh.", "Tunnelling between branches is in the conductivity, and is left out of the shares of the heat and of the medians.", "As calculated, the crystal has no gap, or one of under 0.1 eV. Heat that electrons carry, which is most of a good metal's, is left out, and so is their scattering of phonons.", "The heat capacity and the diffusivity too are the vibrations' alone.", "Wavevectors q are in the reciprocal axes of the conventional cell."], "caution": "The crystal's structure or ground state is in some doubt; see the notes after the results.", "structure": {"cell": {"a": 7.057, "b": 4.111, "c": 9.007, "beta": 108.74}, "sites": [["Ba", "2e", 0.2078, 0.25, 0.4621], ["Sr", "2e", 0.1854, 0.25, 0.881], ["Ga", "2e", 0.5362, 0.25, 0.236], ["Ge", "2e", 0.6692, 0.25, 0.8103], ["N", "2e", 0.8179, 0.25, 0.3172]], "relaxed_in": "r²SCAN+rVV10", "starting_structure": "a calculated one from the Open Quantum Materials Database"}, "values": {"conductivity_W_per_m_K": 3.2, "conductivity_by_axis_W_per_m_K": {"a": 2.5, "b": 4.6, "c": 2.2}, "principal_conductivities_W_per_m_K": [2.0, 3.0, 4.6], "isotopically_pure_conductivity_W_per_m_K": 3.2, "conductivity_in_100_nm_grains_W_per_m_K": 2.2, "conductivity_by_axis_within_one_100_nm_grain_W_per_m_K": {"a": 1.6, "b": 3.4, "c": 1.4}, "frequency_below_which_heat_is_carried_in_100_nm_grains_cm-1": {"50%": 57, "90%": 115}, "percent_of_heat_by_the_lowest_three_branches_in_100_nm_grains": 63, "lattice_thermal_diffusivity_mm2_per_s": 2.0, "isochoric_heat_capacity_MJ_per_m3_K": 1.55, "heat_carriers": {"median_free_path_nm": 31, "median_speed_km_per_s": 2.2, "median_lifetime_ps": 13, "percent_of_heat_capacity_that_carries_half_the_heat": 1.2}, "heat_carriers_along_the_best_direction": {"median_speed_km_per_s": 1.6, "median_lifetime_ps": 11, "percent_of_heat_capacity_that_carries_half_the_heat": 1.6}, "heat_carriers_along_the_worst_direction": {"median_speed_km_per_s": 1.4, "median_lifetime_ps": 18, "percent_of_heat_capacity_that_carries_half_the_heat": 0.42}, "frequency_below_which_heat_is_carried_cm-1": {"50%": 44, "90%": 97}, "percent_of_heat_by_frequency_cm-1": {"0 to 20": 10, "20 to 40": 34, "40 to 60": 23, "60 to 80": 16, "80 to 100": 8, "100 to 120": 3, "120 to 140": 2, "over 140": 4}, "percent_of_heat_by_branch": {"1": 22, "2": 27, "3": 24, "4": 5, "5": 4, "6": 2, "7 to 30": 16}, "modes_that_carry_the_most_heat": [{"branch": 3, "at": "q = (0, 1/15, 0)", "equivalent_wavevectors": 2, "frequency_cm-1": 26, "speed_km_per_s": 4.6, "lifetime_ps": 69, "percent_of_heat": 3.1}, {"branch": 3, "at": "q = (0, 0, 1/7)", "equivalent_wavevectors": 2, "frequency_cm-1": 22, "speed_km_per_s": 4.1, "lifetime_ps": 66, "percent_of_heat": 2.4}, {"branch": 2, "at": "q = (0, 1/15, 1/7)", "equivalent_wavevectors": 4, "frequency_cm-1": 21, "speed_km_per_s": 2.7, "lifetime_ps": 79, "percent_of_heat": 2.2}, {"branch": 3, "at": "q = (1/9, 1/15, 0)", "equivalent_wavevectors": 4, "frequency_cm-1": 33, "speed_km_per_s": 4.1, "lifetime_ps": 35, "percent_of_heat": 2.1}, {"branch": 2, "at": "q = (1/9, 0, 0)", "equivalent_wavevectors": 2, "frequency_cm-1": 14, "speed_km_per_s": 2.5, "lifetime_ps": 130, "percent_of_heat": 1.7}, {"branch": 3, "at": "q = (1/9, 0, 0)", "equivalent_wavevectors": 2, "frequency_cm-1": 23, "speed_km_per_s": 4.1, "lifetime_ps": 46, "percent_of_heat": 1.7}, {"branch": 3, "at": "q = (1/9, 0, −1/7)", "equivalent_wavevectors": 2, "frequency_cm-1": 24, "speed_km_per_s": 3.7, "lifetime_ps": 48, "percent_of_heat": 1.4}, {"branch": 2, "at": "q = (1/9, 1/15, −1/7)", "equivalent_wavevectors": 4, "frequency_cm-1": 21, "speed_km_per_s": 2.4, "lifetime_ps": 63, "percent_of_heat": 1.3}], "heat_capacity_weighted_anharmonic_linewidth_percent_of_frequency": 2.0, "cubic_forces_at_classical_thermal_displacements_percent_of_harmonic": 20, "four_phonon_percent_of_heat_carrying_phonons_scattering": 6, "tunnelling_percent_of_conductivity": 4}, "ground_state": {"method": "r²SCAN+rVV10", "program": "dft", "energy_above_hull_meV_per_atom": 19, "magnetic_order": "none"}, "notes_on_the_results": {"notes": ["The direction of the lowest principal value lies 26° from c.", "The conductivity would be 8% higher without four-phonon scattering, and 2% lower in the relaxation-time approximation.", "Our own correction for the longest sound waves, which phono3py's mesh samples poorly, gives 11% of the conductivity.", "The grains' walls are taken to scatter every phonon. The conductivity in grains includes 0.12 W/(m K) of tunnelling, which was calculated again with the walls' scattering added to the modes' widths. The values by axis within one grain include tunnelling.", "Tunnelling isn't calculated again for the mean values without four-phonon scattering and with one isotope of each element, but is held at 0.12 W/(m K).", "By the fitted force constants, the lowest optical mode at Γ is 62 cm⁻¹, with 34% of its kinetic energy on Sr, 32% on Ga, 19% on Ba and 14% on Ge; and the lowest mode of the waves that double the cell, at q = (0, 0, 1/2), is 37 cm⁻¹, moving the atoms mostly along a, with 46% of its kinetic energy on Ba, 21% on Ga, 17% on Ge and 12% on Sr. Under 40 cm⁻¹ the fit can be off by tens of cm⁻¹, and can hide a weak instability. A mode can be low because its atoms are heavy, so these shares needn't show which atom is held most loosely.", "A separate calculation of its harmonic spectrum, by frozen waves, found no imaginary mode at its own wavevectors.", "The remaining notes are on the crystal's structure and ground state.", "In r²SCAN+rVV10, a gap as narrow as this crystal's is often half the real one, or less."]}, "run_times": {"this_property": ["Drawing of randomly displaced supercells: 1 s on 4 vCPUs (AMD EPYC).", "r²SCAN+rVV10 single point, 146 runs: from 16 s (40 atoms, 24 k-points) to 62 s (50 atoms, 40 k-points) on 16 vCPUs (AMD EPYC), summing to 67 min.", "phono3py and FourPhonon, phonon Boltzmann transport with three-phonon scattering and randomly sampled four-phonon processes, after a fit of force constants to given forces (10 atoms, 945 three-phonon q-points): 4.5 min on 16 vCPUs (AMD EPYC).", "Together these used 19 vCPU-hours."]}}